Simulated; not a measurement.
{"formula": "Ba2CaP2", "space_group": "P2_1/c", "property": "refractive index and optical absorption", "method": {"name": "r²SCAN+rVV10 by independent particles, moved to HSE06's gap, without excitons, local fields, phonons or spin–orbit coupling", "program": "dft", "known_error": "In our tests on 54 crystals with direct gaps over 1.2 eV, it missed the refractive index measured below the gap by 3% on average, while Abbe numbers were about a quarter too high, and absorption near the edge was often only half the measured."}, "notes": ["The onsets share the error of HSE06's gap. In our tests on 150 semiconductors to which it gave 1 to 4 eV, HSE06 missed the measured gap by 0.3 eV on average, and was up to about 1 eV too narrow in ionic ones.", "The remaining notes are on the crystal's structure and ground state.", "The gap in r²SCAN+rVV10 is typically 20 to 30% too narrow, by our tests."], "structure": {"cell": {"a": 9.844, "b": 8.286, "c": 8.182, "beta": 97.67}, "sites": [["Ba", "4e", 0.0726, 0.2264, 0.0342], ["Ba", "4e", 0.3221, 0.6577, 0.943], ["Ca", "4e", 0.3758, 0.0934, 0.8509], ["P", "4e", 0.127, 0.5631, 0.2392], ["P", "4e", 0.4063, 0.1124, 0.1996]], "relaxed_in": "r²SCAN+rVV10", "starting_structure": "a calculated one from the Alexandria database"}, "values": {"refractive_index_at_long_wavelengths": 2.62, "electronic_permittivity": 6.85, "refractive_index_at_589_nm": 3.07, "refractive_index_at_589_nm_by_polarisation": {"at 23° from c": 2.99, "along b": 3.09, "at 16° from a": 3.11}, "birefringence_at_long_wavelengths": 0.077, "birefringence_at_589_nm": 0.12, "abbe_number": null, "onset_of_direct_absorption_at_1_per_μm_eV": 2.31, "onset_above_band_gap_eV": 0.13, "onset_of_direct_absorption_at_10_per_μm_eV": 2.51, "direct_absorption_at_589_nm_per_μm": 0, "efficiency_of_an_ideal_solar_cell_0.5_μm_thick_by_direct_absorption_percent": 16.0}, "ground_state": {"method": "r²SCAN+rVV10", "program": "dft", "energy_above_hull_meV_per_atom": 0, "magnetic_order": "none"}, "notes_on_the_results": {"notes": ["Every transition is moved up by 0.42 eV, which makes the least direct gap 2.18 eV, as in HSE06. That is also its band gap.", "The transition across r²SCAN+rVV10's least direct gap, at Γ, is forbidden or nearly so: its Kane energy 2|p|²/m is under 0.01 eV. The first transition at that point whose mean Kane energy is 1 eV or more lies 0.86 eV higher.", "Some polarisation reaches 1 per μm at 2.25 eV, and at 2.43 eV all of them do, a spread of 0.18 eV. The first polarisation lies along b and the last nearly perpendicular to the ab plane, 90° apart.", "Up to 9 eV, the mean ε₂, smoothed, has a peak of 9.5 at 4.1 eV.", "The mean index rises by 0.6238 from 656 to 486 nm, for an Abbe number of 3.3, which doesn't count, since the crystal absorbs at or near those wavelengths.", "Sunlight (AM1.5G) offers 11.0 mA/cm² above the band gap of 2.18 eV, of which a film 500 nm thick on a mirror, with no reflection at its front, absorbs 9.3. With only the radiative loss of a perfect absorber with that gap, a film's efficiency would be 16.0%."]}, "run_times": {"this_property": ["HSE06 single point with band energies (20 atoms, 18 k-points, bands at 7 k-points): 47 s on 32 vCPUs (Intel Xeon).", "r²SCAN+rVV10 single point with independent-particle optics, 2 runs (20 atoms, 30 k-points): 23 s (1 k-point for the optics, 100 empty bands) and 8.5 min (174 empty bands) on 16 vCPUs (AMD EPYC).", "Together these used 2.8 vCPU-hours."]}}